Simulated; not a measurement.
{"material": "amorphous SiO₂/largely crystalline HfO₂ with an oxide layer of 50% Tb and 50% Zr", "family": "dipole layers between amorphous silica and largely crystalline hafnia", "design": {"dopant": "Zr", "codopant": "Tb", "share": 50}, "added_cations_1e14_per_cm2": {"Tb": 3.63, "Zr": 3.63}, "method": "Learned potentials made this structure. NEP89 quenched the two films, and PET-MAD relaxed them, and then, with every mass set to 25 u, melted the middle of the stack at 5000 K, held it at 3200 K for 4.5 ps, cooled it to 1400 K in 9 ps and then to 100 K, and relaxed it. r²SCAN in our DFT code at 500 eV (PAW, Γ point, dipole correction) then relaxed it for up to 12 steps, towards 0.12 eV/Å. Atoms tagged 0 stayed where the potentials put them, and those tagged 2 moved as one body. The undoped stacks' and crystalline oxides' values were calculated beforehand in our DFT code, with the same PAW files. A threshold shift is the vacuum step of a blank, which is the same stack with a layer of HfO₂, less this stack's. The learned potential is poor for open 4f shells, so it melted Y in place of Tb, and only the DFT relaxation tells the two apart. There Tb is trivalent, with its 4f electrons held in the core, so their levels are left out of the gap.", "check_against_measurements": "This method missed its check: for six elements, differences between mean shifts were 0.32 V off, where 0.25 was allowed and predicting no change gives 0.44. That supports a large change's direction, and not its size. The other quantities are unchecked. No measured shift was compared for Tb. No measured shift was compared for Zr.", "limits": "There is no silicon channel, gate metal or fixed charge, and the layer was put at the interface by hand. The potentials have no explicit long-range electrostatics. PET-MAD's energies favour large dipoles more than r²SCAN's do, so it probably exaggerates differences between layers. The slab's free faces can set its gap. The melt's height is fixed by an assumed volume for each oxide, which the added thickness mostly repeats.", "note": "This is one small glass. Its step scatters from glass to glass by 0.6 to 1.2 V, depending on the layer, so only the mean of many is a prediction. A state's shares are as our DFT code divides it among the atoms, and another division would give other shares.", "caution": "Some of these results are doubtful; see the notes after them.", "zero_of_the_shifts": "The blank only adds HfO₂ to HfO₂, which should shift nothing, yet its vacuum step lies 0.26 ± 0.05 V from that of the stack with no layer, for an unknown cause. So the zero of these shifts is unsure by about that much, and those from the blank were mostly more negative than the measured ones.", "threshold_shift_of_all_cells_V": {"mean": -0.348, "standard_error": 0.06, "cells": 125, "mean_from_the_stack_with_no_layer": -0.085}, "r2SCAN": {"vacuum_step_hafnia_less_silica_eV": -1.331, "slab_gap_eV": 4.049, "highest_filled_state_shares": {"O": 0.93, "Si": 0.0, "Hf": 0.07, "Zr": 0.0, "Tb": 0.0}, "lowest_empty_state_shares": {"O": 0.41, "Si": 0.0, "Hf": 0.58, "Zr": 0.0, "Tb": 0.0}, "threshold_shift_V": -0.371, "largest_force_left_eV_per_angstrom": 0.107, "dopants": {"Tb": {"effective_coordination_number": 5.6, "oxygen_bond_angstrom": 2.311, "share_of_its_oxygens_on_Si": 0.39, "share_of_its_oxygens_on_Hf": 0.67}, "Zr": {"effective_coordination_number": 5.36, "oxygen_bond_angstrom": 2.092, "share_of_its_oxygens_on_Si": 0.44, "share_of_its_oxygens_on_Hf": 0.56}}, "Si_O_Si_bridges": 40, "oxygens_on_one_Si": 16, "O_O_bonds": 0}, "structure_from_the_learned_potentials": {"cell_angstrom": [10.5, 10.5, 29.0], "elements": "O O O O O Si Si Si Si O Si Si O O O O O O O O Si Si O O Si Si O O O O Si O O Si Si O O Si O O Si Si Si Si O Si O O O O O O Si Si O O O Si O O O O O Si O O O O O Si O O Hf O Hf Hf Hf Hf O O O O O O O O O O O Hf O O O O O O O O O O O O O O Hf Hf Hf O O O O O Hf Hf Hf O O O O O Hf Hf Hf Hf Hf Hf O Hf O Hf Hf O O O O O Hf Hf O O Hf O O O Zr Zr O O Tb O O O Tb O O Zr O Tb Zr O O O O Tb O O", "tags": "0110100111100100111001010110001111000011111110111000011100000000001110012211112111212112212221211212122112122121212112121221222211221111212221121111111111111111111111", "positions_angstrom": [[1.5, 6.109, 8.594], [10.461, 2.152, 11.216], [8.883, 2.817, 19.345], [9.453, 1.032, 5.267], [7.386, 0.506, 14.745], [4.208, 8.184, 6.272], [9.647, 2.476, 6.062], [8.843, 6.439, 11.252], [8.897, 5.162, 14.01], [3.596, 9.483, 10.519], [7.271, 4.277, 9.569], [3.072, 6.487, 8.461], [7.533, 4.379, 7.964], [0.054, 1.393, 14.471], [8.498, 3.562, 5.649], [2.8, 2.696, 7.586], [2.217, 1.576, 9.903], [9.437, 5.505, 12.508], [3.396, 4.492, 11.463], [9.347, 2.106, 7.625], [7.524, 4.675, 6.377], [1.6, 1.838, 14.32], [7.769, 8.031, 7.706], [5.021, 0.985, 16.406], [6.704, 9.218, 7.736], [0.374, 7.213, 8.919], [8.097, 7.704, 11.842], [3.265, 4.152, 5.502], [8.193, 6.123, 5.993], [9.105, 8.671, 5.466], [1.385, 1.39, 11.289], [8.037, 2.964, 10.142], [9.089, 0.575, 9.782], [5.346, 2.473, 15.766], [9.963, 10.041, 5.779], [0.976, 9.902, 5.259], [5.645, 8.907, 6.551], [2.952, 1.328, 8.451], [8.132, 1.342, 12.2], [2.073, 1.826, 12.726], [4.613, 5.263, 10.738], [2.057, 8.962, 10.784], [8.898, 1.788, 10.868], [2.81, 4.255, 15.918], [10.04, 6.782, 10.213], [2.338, 2.895, 6.03], [0.088, 4.884, 18.971], [3.846, 6.486, 9.887], [5.672, 4.324, 9.917], [3.351, 7.867, 7.626], [0.69, 3.065, 5.898], [9.98, 10.101, 7.401], [4.397, 5.188, 6.14], [4.925, 10.266, 9.905], [5.905, 9.191, 9.179], [3.769, 10.343, 19.084], [5.934, 4.643, 5.937], [2.359, 10.478, 5.874], [3.961, 5.355, 7.709], [3.424, 9.337, 5.452], [2.252, 0.192, 7.506], [2.692, 1.472, 5.28], [4.458, 0.77, 8.715], [8.807, 7.499, 6.599], [10.143, 7.243, 7.462], [4.354, 6.725, 5.525], [1.239, 8.513, 9.467], [5.226, 6.13, 11.989], [7.852, 5.541, 10.352], [9.003, 0.622, 8.182], [7.481, 0.161, 7.753], [2.191, 7.951, 12.052], [3.904, 4.96, 23.312], [5.054, 3.21, 23.737], [0.123, 8.244, 19.265], [7.122, 2.321, 18.414], [3.084, 8.602, 19.696], [10.299, 4.712, 16.993], [10.304, 3.219, 23.741], [6.518, 6.775, 20.015], [9.172, 8.51, 15.275], [5.402, 1.922, 19.169], [2.612, 3.217, 23.688], [3.156, 5.632, 15.138], [5.374, 4.961, 21.923], [3.902, 4.026, 19.238], [6.501, 10.063, 20.145], [5.373, 8.462, 21.92], [10.3, 10.218, 23.736], [0.453, 8.685, 16.114], [7.858, 10.217, 23.686], [7.9, 8.466, 21.729], [5.375, 1.464, 21.918], [5.393, 6.116, 17.029], [2.609, 10.214, 23.683], [0.618, 10.414, 16.996], [1.41, 6.888, 20.138], [2.653, 1.469, 21.728], [7.367, 8.469, 17.589], [2.651, 8.468, 21.724], [9.933, 2.789, 16.858], [5.051, 10.213, 23.733], [5.048, 6.711, 23.735], [4.138, 3.437, 16.277], [4.349, 7.371, 15.869], [1.239, 10.219, 22.21], [2.872, 10.431, 17.067], [7.902, 4.965, 21.731], [10.3, 6.715, 23.737], [2.585, 0.734, 15.029], [7.857, 6.719, 23.686], [5.351, 9.832, 13.377], [6.492, 3.213, 22.211], [3.484, 1.913, 19.63], [1.242, 3.219, 22.212], [7.94, 0.781, 17.27], [2.299, 1.612, 18.051], [7.904, 1.468, 21.73], [3.732, 6.672, 19.355], [7.861, 3.216, 23.688], [5.323, 5.535, 18.898], [3.901, 8.462, 23.309], [9.152, 8.466, 23.314], [8.643, 5.02, 19.648], [6.488, 6.713, 22.212], [9.155, 4.965, 23.315], [2.607, 6.718, 23.679], [3.907, 1.463, 23.312], [9.136, 7.018, 19.864], [2.134, 4.992, 19.489], [6.49, 10.214, 22.211], [0.123, 8.468, 21.924], [2.043, 8.56, 17.982], [1.617, 3.103, 20.12], [8.444, 5.409, 17.562], [1.939, 4.714, 17.246], [9.155, 1.468, 23.315], [7.604, 8.614, 19.609], [0.125, 1.472, 21.924], [2.652, 4.963, 21.726], [1.237, 6.717, 22.208], [6.738, 2.976, 16.479], [1.312, 9.885, 20.088], [0.123, 4.967, 21.922], [8.109, 7.087, 16.193], [6.512, 9.975, 16.337], [5.567, 0.655, 11.072], [4.236, 7.598, 13.897], [3.191, 9.541, 13.498], [6.773, 4.182, 19.358], [9.931, 5.691, 15.209], [9.307, 9.739, 19.308], [3.046, 6.044, 12.884], [2.302, 8.575, 15.333], [7.583, 6.07, 14.372], [6.281, 1.021, 12.931], [8.662, 3.584, 14.297], [6.384, 7.654, 13.098], [8.811, 1.898, 15.35], [1.333, 10.254, 11.518], [4.516, 9.122, 16.796], [10.247, 7.372, 17.413], [6.364, 8.074, 15.348], [10.461, 1.262, 18.77], [1.84, 3.35, 14.94], [5.432, 2.41, 14.147]]}, "structure_after_r2SCAN": {"cell_angstrom": [10.5, 10.5, 29.0], "elements": "O O O O O Si Si Si Si O Si Si O O O O O O O O Si Si O O Si Si O O O O Si O O Si Si O O Si O O Si Si Si Si O Si O O O O O O Si Si O O O Si O O O O O Si O O O O O Si O O Hf O Hf Hf Hf Hf O O O O O O O O O O O Hf O O O O O O O O O O O O O O Hf Hf Hf O O O O O Hf Hf Hf O O O O O Hf Hf Hf Hf Hf Hf O Hf O Hf Hf O O O O O Hf Hf O O Hf O O O Zr Zr O O Tb O O O Tb O O Zr O Tb Zr O O O O Tb O O", "tags": "0110100111100100111001010110001111000011111110111000011100000000001110012211112111212112212221211212122112122121212112121221222211221111212221121111111111111111111111", "positions_angstrom": [[1.5, 6.109, 8.594], [10.462, 2.221, 11.162], [8.844, 2.827, 19.186], [9.453, 1.032, 5.267], [7.381, 0.483, 14.616], [4.208, 8.184, 6.272], [9.647, 2.476, 6.062], [8.836, 6.457, 11.178], [8.89, 5.135, 13.885], [3.566, 9.506, 10.524], [7.262, 4.286, 9.554], [3.072, 6.487, 8.461], [7.533, 4.379, 7.964], [0.051, 1.365, 14.337], [8.498, 3.562, 5.649], [2.8, 2.696, 7.586], [2.218, 1.595, 9.876], [9.412, 5.472, 12.384], [3.356, 4.429, 11.357], [9.347, 2.106, 7.625], [7.524, 4.675, 6.377], [1.586, 1.84, 14.216], [7.769, 8.031, 7.706], [4.995, 0.98, 16.249], [6.704, 9.218, 7.736], [0.384, 7.222, 8.895], [8.124, 7.745, 11.747], [3.265, 4.152, 5.502], [8.193, 6.123, 5.993], [9.105, 8.671, 5.466], [1.361, 1.425, 11.234], [8.041, 2.995, 10.146], [9.091, 0.589, 9.778], [5.323, 2.476, 15.639], [9.963, 10.041, 5.779], [0.976, 9.902, 5.259], [5.645, 8.907, 6.551], [2.952, 1.328, 8.451], [8.166, 1.359, 12.184], [2.094, 1.835, 12.639], [4.597, 5.196, 10.688], [1.997, 9.001, 10.716], [8.908, 1.818, 10.848], [2.789, 4.266, 15.764], [10.061, 6.784, 10.179], [2.338, 2.895, 6.03], [0.041, 4.892, 18.763], [3.843, 6.477, 9.888], [5.662, 4.282, 9.863], [3.351, 7.867, 7.626], [0.69, 3.065, 5.898], [9.98, 10.101, 7.401], [4.397, 5.188, 6.14], [4.913, 10.246, 9.879], [5.884, 9.157, 9.166], [3.715, 10.328, 18.91], [5.934, 4.643, 5.937], [2.359, 10.478, 5.874], [3.961, 5.355, 7.709], [3.424, 9.337, 5.452], [2.252, 0.192, 7.506], [2.692, 1.472, 5.28], [4.458, 0.77, 8.715], [8.807, 7.499, 6.599], [10.143, 7.243, 7.462], [4.354, 6.725, 5.525], [1.221, 8.554, 9.382], [5.22, 6.024, 11.949], [7.814, 5.596, 10.278], [9.003, 0.622, 8.182], [7.481, 0.161, 7.753], [2.097, 7.971, 11.956], [3.827, 4.95, 23.084], [4.977, 3.199, 23.509], [0.06, 8.248, 19.044], [7.091, 2.268, 18.275], [3.026, 8.576, 19.483], [10.273, 4.666, 16.801], [10.227, 3.208, 23.513], [6.46, 6.758, 19.797], [9.158, 8.52, 15.065], [5.349, 1.926, 18.996], [2.535, 3.206, 23.46], [3.116, 5.639, 14.972], [5.298, 4.95, 21.695], [3.833, 4.007, 19.052], [6.448, 10.063, 19.918], [5.296, 8.452, 21.692], [10.224, 10.208, 23.508], [0.437, 8.686, 15.908], [7.782, 10.206, 23.458], [7.824, 8.456, 21.501], [5.298, 1.453, 21.69], [5.29, 6.097, 16.859], [2.532, 10.203, 23.455], [0.579, 10.386, 16.825], [1.348, 6.893, 19.915], [2.576, 1.458, 21.5], [7.341, 8.46, 17.39], [2.574, 8.457, 21.496], [9.922, 2.741, 16.727], [4.974, 10.202, 23.505], [4.972, 6.7, 23.508], [4.115, 3.452, 16.127], [4.317, 7.38, 15.682], [1.162, 10.208, 21.982], [2.85, 10.417, 16.887], [7.825, 4.954, 21.503], [10.223, 6.705, 23.509], [2.585, 0.748, 14.902], [7.78, 6.709, 23.458], [5.37, 9.841, 13.324], [6.416, 3.202, 21.983], [3.43, 1.9, 19.434], [1.166, 3.209, 21.984], [7.92, 0.759, 17.104], [2.284, 1.613, 17.836], [7.827, 1.458, 21.502], [3.673, 6.646, 19.184], [7.784, 3.206, 23.46], [5.246, 5.5, 18.706], [3.825, 8.451, 23.081], [9.075, 8.455, 23.086], [8.59, 5.018, 19.43], [6.412, 6.702, 21.984], [9.078, 4.955, 23.087], [2.531, 6.707, 23.451], [3.83, 1.452, 23.084], [9.082, 7.018, 19.648], [2.07, 4.984, 19.291], [6.413, 10.204, 21.983], [0.046, 8.457, 21.696], [2.009, 8.525, 17.768], [1.534, 3.08, 19.895], [8.426, 5.389, 17.348], [1.911, 4.735, 17.076], [9.079, 1.457, 23.087], [7.546, 8.604, 19.398], [0.048, 1.461, 21.697], [2.576, 4.952, 21.498], [1.161, 6.706, 21.98], [6.722, 2.954, 16.343], [1.253, 9.883, 19.864], [0.046, 4.956, 21.694], [8.132, 7.096, 16.02], [6.466, 9.95, 16.16], [5.597, 0.625, 11.018], [4.186, 7.608, 13.704], [3.2, 9.579, 13.337], [6.726, 4.168, 19.127], [9.945, 5.7, 15.042], [9.245, 9.732, 19.132], [2.962, 6.042, 12.729], [2.306, 8.602, 15.164], [7.578, 6.045, 14.233], [6.294, 1.039, 12.861], [8.672, 3.567, 14.206], [6.369, 7.63, 12.963], [8.809, 1.854, 15.23], [1.268, 10.289, 11.437], [4.496, 9.107, 16.643], [10.172, 7.396, 17.195], [6.32, 8.035, 15.193], [10.448, 1.258, 18.622], [1.791, 3.357, 14.826], [5.414, 2.435, 14.018]]}, "notes_on_the_results": {"known_limit": "Where our DFT code holds a lanthanide's 4f shell in the core, it uses pslibrary's PAW files with an added f projector. That projector was set by agreement with VASP, so a repeat in VASP isn't wholly independent. "}, "run_times": ["melt and quench of 2 cells with the learned potential PET-MAD, 64 runs (166 atoms): 2,493 to 5,575 s each on 4 vCPUs (AMD EPYC, Intel Xeon).", "r²SCAN relaxation in our DFT code, 127 runs (166 atoms): 112 to 939 s each on 16 vCPUs (AMD EPYC, Intel Xeon).", "HSE06 single point in our DFT code, 4 runs (166 atoms): 434 to 899 s each on 16 vCPUs (AMD EPYC, Intel Xeon)."]}